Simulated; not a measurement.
{"formula": "MgPd3Sb", "space_group": "P2/m", "property": "relaxed structure and formation energy", "method": {"name": "r²SCAN", "program": "dft", "known_error": "On compounds other than oxides and halides in our tests, it missed measured formation enthalpies by 0.06 eV per atom and volumes by 1.6% on average. Its competing phases and elements may have used any of our builds. Put on one zero, their energies agreed within 0.13 meV per atom in nine of ten, but about one magnetic run in fifty ended in another state."}, "notes": ["A learned potential took the relaxation's first steps, and DFT finished it. No distortion of lower symmetry was looked for, except any that an order of spins or orbitals brings, so the crystal may be unstable against one.", "The values with spin–orbit coupling rest on a further run, with no atom moved. All the others leave it out.", "The hull is built from a list of measured and predicted phases of these elements, in the same method. Most of those were relaxed by a learned potential and then loosely by DFT, which in a few left the potential's cell as it was.", "In our tests the cohesive energies of 22 transition metals missed by 0.4 eV per atom on average, and a compound carries its elements' errors in proportion.", "The states at the Fermi level are averaged over about 0.1 eV.", "A label such as Pd1 counts that element's sites, in the structure's order.", "The formation energy is relative to hcp Mg, fcc Pd (ferromagnetic in r²SCAN, unlike the real metal; the moments lower that metal by about 10 meV per Pd atom) and rhombohedral Sb.", "Our list of phases has no other structure of this formula, so none was compared."], "values": {"formation_energy_eV_per_atom": -0.51, "energy_above_hull_meV_per_atom": 87, "cohesive_energy_eV_per_atom": 3.82, "band_gap_eV": 0.0, "states_at_fermi_level_per_eV_per_atom": 0.34, "unenhanced_sommerfeld_coefficient_mJ_per_K2_per_mol_of_atoms": 0.8, "density_g_per_cm3": 8.51, "volume_Å3_per_atom": 18.17, "magnetic_order": "none", "formation_energy_with_spin_orbit_eV_per_atom": -0.504, "band_gap_with_spin_orbit_eV": 0.0, "states_at_fermi_level_with_spin_orbit_per_eV_per_atom": 0.34, "dimensions_of_bonding": 3, "is_polar": false, "nearest_neighbours_Å": {"Pd–Sb": 2.62, "Mg–Pd": 2.68, "Pd–Pd": 2.72}, "neighbours": {"Mg": "9 Pd at 2.68 to 2.79 Å and 2 Sb at 3.09 Å", "Pd1": "8 Pd (2 at 2.72, 2 at 2.83 and 4 at 2.88 Å) and 4 Mg at 2.75 Å [cuboctahedron]", "Pd2": "6 Pd (2 at 2.72 and 4 at 2.90 Å), 2 Sb at 2.74 Å and 4 Mg at 2.79 Å [cuboctahedron]", "Pd3": "2 Sb at 2.62 Å, 3 Mg (1 at 2.68, 1 at 2.71 and 1 at 2.79 Å) and 6 Pd (2 at 2.88, 2 at 2.90 and 2 at 3.00 Å)", "Pd4": "3 Sb (1 at 2.69, 1 at 2.71 and 1 at 2.74 Å), 2 Mg at 2.77 Å and 4 Pd (1 at 2.83, 2 at 3.00 and 1 at 3.02 Å)", "Sb": "6 Pd at 2.62 to 2.74 Å, 2 Mg at 3.09 Å and 1 Sb at 3.18 Å"}, "shortest_distances_of_other_pairs_Å": {"Mg–Mg": 3.62}, "lowest_mixture_of_other_formulas": [{"formula": "Mg2Pd5Sb", "space_group": "Pbam", "share_of_atoms": 0.8, "formation_energy_eV_per_atom": -0.639, "structure_is_from": "Alexandria"}, {"formula": "PdSb", "space_group": "P6_3/mmc", "share_of_atoms": 0.2, "formation_energy_eV_per_atom": -0.429, "structure_is_from": "the Materials Project"}], "energy_above_that_mixture_meV_per_atom": 87}, "structure": {"cell": {"a": 5.449, "b": 4.145, "c": 8.433, "beta": 107.45}, "sites": [["Mg", "2m", 0.1724, 0, 0.8466], ["Pd", "1b", 0, 0.5, 0], ["Pd", "1e", 0.5, 0.5, 0], ["Pd", "2m", 0.3315, 0, 0.1836], ["Pd", "2n", 0.0936, 0.5, 0.3488], ["Sb", "2n", 0.4089, 0.5, 0.6626]], "relaxed_in": "r²SCAN", "before_relaxation": {"source": "a calculated one from the Alexandria database", "space_group": "P2/m", "cell": {"a": 5.519, "b": 4.127, "c": 8.531, "beta": 106.99}, "sites": [["Mg", "2m", 0.1719, 0, 0.848], ["Pd", "1b", 0, 0.5, 0], ["Pd", "1e", 0.5, 0.5, 0], ["Pd", "2m", 0.3329, 0, 0.1851], ["Pd", "2n", 0.0951, 0.5, 0.3497], ["Sb", "2n", 0.4053, 0.5, 0.6607]]}}, "notes_on_the_results": {"notes": ["No lower state came from starting with parallel spins."]}, "run_times": {"relaxation_and_ground_state": ["The learned potential PET-MAD, first guess at the structure, which DFT may not use (10 atoms): 14 s on 4 vCPUs (AMD EPYC).", "r²SCAN single point, 2 runs (10 atoms): 22 s (48 k-points, spin-polarised) and 25 s (200 k-points, light settings) on 4 vCPUs (Intel Xeon).", "r²SCAN single point, 3 runs (10 atoms): from 5 s to 17 s (both of those: 200 k-points, spin-polarised, light settings) on 16 vCPUs, summing to 32 s.", "r²SCAN relaxation (10 atoms, 240 k-points, 5 steps): 13 s on 16 vCPUs (Intel Xeon).", "r²SCAN single point with band energies (10 atoms, 240 k-points, bands at 324 k-points): 19 s on 16 vCPUs (Intel Xeon).", "r²SCAN single point with density of states (10 atoms, 96 k-points, 768-point k-mesh for the density of states): 20 s on 16 vCPUs (Intel Xeon).", "r²SCAN+SOC single point with density of states (10 atoms, 96 k-points, 768-point k-mesh for the density of states): 74 s on 16 vCPUs (Intel Xeon).", "Together these used 46 vCPU-minutes."]}}